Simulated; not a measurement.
{"formula": "CaYAu6", "space_group": "C2/m", "property": "Mössbauer parameters", "of": {"nucleus": "197Au"}, "method": {"name": "r²SCAN", "program": "dft", "known_error": "Those of linear gold(I) were 11 to 38% too small, and those of square-planar gold(III) up to 1.9 mm/s off, most of all where the measured one is near zero."}, "notes": ["Spin–orbit coupling is left out, which can move the gradients at and beside Au. In our tests it moved some heavy elements' by next to nothing, and Bi's in Bi₂Se₃ by over half.", "The line was fitted to shifts from −1.47 to +2.45 mm/s, so one outside that range may be further off."], "caution": "Some of these results are doubtful; see the notes after them.", "structure": {"cell": {"a": 9.214, "b": 4.439, "c": 8.866, "beta": 118.73}, "sites": [["Ca", "2a", 0, 0, 0], ["Y", "2c", 0, 0, 0.5], ["Au", "4i", 0.2484, 0, 0.8733], ["Au", "4i", 0.2515, 0, 0.3763], ["Au", "4i", 0.4984, 0, 0.2503]], "relaxed_in": "r²SCAN", "starting_structure": "a calculated one from the Alexandria database"}, "values": {"sites": {"Au1": {"isomer_shift_mm_per_s": null, "quadrupole_splitting_mm_per_s": 0.51, "Vzz_1e21_V_per_m2": 4.57, "asymmetry": 0.53, "Vzz_axis": "at 38° to its shortest bond (to Y)"}, "Au2": {"isomer_shift_mm_per_s": null, "quadrupole_splitting_mm_per_s": 0.42, "Vzz_1e21_V_per_m2": 3.64, "asymmetry": 0.77, "Vzz_axis": "at 45° to its shortest bond (to Au)"}, "Au3": {"isomer_shift_mm_per_s": null, "quadrupole_splitting_mm_per_s": -1.32, "Vzz_1e21_V_per_m2": -12.4, "asymmetry": 0.01, "Vzz_axis": "at 47° to its shortest bond (to Au)"}}}, "ground_state": {"method": "r²SCAN", "program": "dft", "energy_above_hull_meV_per_atom": 54, "magnetic_order": "none"}, "notes_on_the_results": {"notes": ["The parameters are for atoms at rest. Velocities are for the γ ray of 77.3 keV. The splitting has the sign of eQVzz, for the ground level's tabulated quadrupole moment Q of +547 mb (Stone, IAEA, INDC(NDS)-0833, 2021). A site's number counts its element's sites in the structure's order.", "At Au1 the isomer shift comes out as +3.55 mm/s.", "At Au2 the isomer shift comes out as +3.83 mm/s.", "At Au2, a coarser mesh of k-points changes the quadrupole splitting by 0.02 mm/s.", "At Au3 the isomer shift comes out as +2.30 mm/s.", "By Löwdin's projections in the DFT code, Au1's d orbitals hold 9.72 electrons, and dxy + dx²−y² − (dxz + dyz)/2 − dz² is +0.02, with z along the axis of Vzz; Au2's d orbitals hold 9.69 electrons, and dxy + dx²−y² − (dxz + dyz)/2 − dz² is +0.02, with z along the axis of Vzz; Au3's d orbitals hold 9.73 electrons, and dxy + dx²−y² − (dxz + dyz)/2 − dz² is −0.03, with z along the axis of Vzz. These counts move charge from anions to cations, so they compare only between sites with like neighbours, and to about 0.03 electron. A positive imbalance makes Vzz more positive, but uneven p orbitals, which aren't counted, often outweigh it.", "The isomer shift is against a source in Pt, from the density at the nucleus by a straight line that is fitted to the measured shifts of 12 sites. It misses those by nearly a fifth of their range, so the shift isn't given as a value."]}, "run_times": {"this_property": ["r²SCAN single point with electric field gradients (8 atoms, 2,700 k-points): 49 s on 16 vCPUs (Intel Xeon).", "r²SCAN single point with electric field gradients on a coarser k-mesh as a check (8 atoms, 1,152 k-points): 2.8 min on 4 vCPUs (Intel Xeon).", "r²SCAN single point (8 atoms, 648 k-points): 12 s on 16 vCPUs (AMD EPYC).", "Together these used 27 vCPU-minutes."]}}